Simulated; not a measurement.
{"formula": "Ni2RhCu", "space_group": "I4/mmm", "property": "optical response and colour of a metal", "method": {"name": "r²SCAN", "program": "dft", "known_error": "In our tests on 21 metals, its reflectance near 633 nm missed the measured one by 4 percentage points in the median, but by 19 to 28 in copper, TiN and AuAl₂, and in an earlier test by 38 in VN."}, "notes": ["The spectrum is that of independent particles, without local fields or spin–orbit coupling. The free electrons' damping isn't calculated, but taken as 0.1 eV. The transitions between bands are smeared by 0.1 eV, and their lifetimes, which would smooth peaks and dips, are left out.", "A reflectance is a flat surface's at normal incidence, and the colour is that of its mirror reflection in daylight. They and ε are means over polarisations. The film is free-standing and has that mean ε, and the sunlight is AM1.5G. The sphere is far smaller than the wavelength, and a value for a range is a mean over photon energy.", "r²SCAN puts the filled d bands of Cu too high, so any transitions from them begin too low, in a true metal by some tenths of an eV. These are the figures of the magnetic order that is given, and can change much with that order. The plasma energy and colour can be far off if the moments are false.", "The lowest plasmon is taken as the first energy at which ε₁ rises through zero with an ε₂ under 2, or under 5 if that zero is sharp.", "The remaining notes are on the crystal's structure and ground state.", "r²SCAN can give a metal moments that are too large, or that the real one lacks, and can choose the wrong order."], "caution": "The crystal's structure or ground state is in some doubt; see the notes after the results.", "structure": {"cell": {"a": 3.598, "c": 7.221}, "sites": [["Ni", "4d", 0, 0.5, 0.25], ["Rh", "2a", 0, 0, 0], ["Cu", "2b", 0, 0, 0.5]], "relaxed_in": "r²SCAN", "starting_structure": "a calculated one from the Alexandria database"}, "values": {"unscreened_plasma_energy_of_free_electrons_eV": 5.36, "least_unscreened_plasma_energy_over_polarisations_eV": 4.33, "polarisation_of_plasmon_and_onset": "across c", "lowest_plasmon_eV": null, "interband_onset_eV": null, "reflectance_percent": {"450 nm": 64, "550 nm": 70, "633 nm": 71, "650 nm": 71}, "permittivity_at_633_nm": {"ε1": -17, "ε2": 28}, "interband_ε2": {"0.5 eV": 57, "0.75 eV": 59, "1 eV": 52, "1.25 eV": 54, "1.5 eV": 47, "2 eV": 26, "3 eV": 12, "5 eV": 4.6}, "plasmonic_quality_−ε1/ε2_at_633_nm": 0.6, "colour_CIELAB": {"L*": 87, "a*": -1, "b*": 5, "C*": 5}, "sunlight_absorbed_by_an_opaque_piece_percent": 29, "daylight_through_a_10_nm_film_percent": 17, "width_of_hyperbolic_range_eV": 0.0, "absorption_of_a_small_sphere_in_water_um2_per_um3": {"400 to 700 nm": 13, "700 to 1350 nm": 2.8}, "mean_interband_ε2_from_800_to_2500_nm": 54}, "ground_state": {"method": "r²SCAN", "program": "dft", "energy_above_hull_meV_per_atom": 39, "magnetic_order": "ferromagnetic"}, "notes_on_the_results": {"notes": ["The free electrons' plasma energy is 5.36 eV (5.8 across c and 4.3 along c). The plasmon is given for light polarised across c, where the crystal conducts best. That polarisation's ε₁ first rises through zero at 8.38 eV, but with an ε₂ of 2.5 that is too damped to count as a plasmon. With such a loss a zero counts only if its width is under a fifth of its energy, and this one's width is 6.00 eV. That polarisation has no plasmon up to 24 eV.", "Up to 8 eV, the mean ε₂ of the transitions between bands has a local peak of 5.4 at 6.4 eV. For light polarised across c, the ε₂ of the transitions between bands is already over 1 at 0.3 eV, the lowest energy that is looked at, so no onset is given.", "The absorption of a small sphere of it in water has no strong, clear peak between 0.5 and 5 eV, but rises to 114 μm² per μm³ by 5 eV. The sphere's plasmon needs ε₁ near −3.5 and a small ε₂.", "From 0.61 eV to 1.37 eV, ε₁ is negative for one polarisation and positive for another. But to count as hyperbolic it has to be larger in size than ε₂ in both, and no such range is 0.05 eV wide. Within that stretch it comes nearest at 1.00 eV, where ε is −25 + 54i across c and 24 + 56i along c.", "The remaining notes are on the crystal's structure and ground state.", "The ground state leaves out spin–orbit coupling, which is strong on Rh, and can change or remove the moments, and with them the order and any gap."]}, "run_times": {"this_property": ["r²SCAN single point with independent-particle optics (4 atoms, 4,500 k-points, 2,250-point k-mesh for the optics, 70 bands, k·p interpolation between the k-points, spin-polarised): 2.5 min on 4 vCPUs (AMD EPYC)."]}}